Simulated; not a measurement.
{"formula": "Li4(O2)9", "space_group": "P2_1/c", "property": "refractive index and optical absorption", "method": {"name": "r²SCAN by independent particles, moved to HSE06's gap, without excitons, local fields, phonons or spin–orbit coupling", "program": "dft", "known_error": "We have no test on magnets, and in our tests on 54 other crystals with direct gaps over 1.2 eV, it missed the refractive index measured below the gap by 3% on average."}, "notes": ["The onsets share the error of HSE06's gap. We have no test on such magnets, and in our tests on 44 magnetic insulators of 3d metals HSE06 missed the measured gap by 0.7 eV on average.", "Coordinates of k are in the reciprocal axes of the conventional cell.", "The remaining notes are on the crystal's structure and ground state.", "Where the moments lie on non-metals, the gap in r²SCAN can be far narrower than a hybrid functional's.", "r²SCAN can choose the wrong magnetic order, or give one to a crystal that really has none."], "caution": "Some of these results are doubtful; see the notes after them.", "structure": {"cell": {"a": 4.718, "b": 12.468, "c": 11.308, "beta": 110.67}, "sites": [["Li", "4e", 0.0414, 0.1179, 0.1938], ["Li", "4e", 0.2861, 0.5498, 0.0978], ["O", "4e", -0.0723, 0.2148, 0.4844], ["O", "4e", 0.1924, 0.767, 0.9542], ["O", "4e", 0.051, 0.4984, 0.4571], ["O", "4e", 0.1318, 0.0035, 0.4191], ["O", "4e", 0.2751, 0.4557, 0.8487], ["O", "4e", 0.335, 0.6207, 0.2688], ["O", "4e", 0.2349, 0.1839, 0.8022], ["O", "4e", 0.4156, 0.1309, 0.7739], ["O", "4e", 0.4091, 0.1483, 0.148]], "relaxed_in": "r²SCAN", "starting_structure": "a guess, made by putting other elements into another crystal's structure, and relaxing or resizing it with learned potentials"}, "values": {"refractive_index_at_long_wavelengths": 2.17, "electronic_permittivity": 4.71, "refractive_index_at_589_nm": 0.62, "refractive_index_at_589_nm_by_polarisation": {"at 53° from a": 0.49, "at 32° from c": 0.72, "along b": 0.76}, "birefringence_at_long_wavelengths": 0.374, "birefringence_at_589_nm": 0.271, "abbe_number": null, "onset_of_direct_absorption_at_1_per_μm_eV": 1.05, "onset_above_band_gap_eV": 0.11, "onset_of_direct_absorption_at_10_per_μm_eV": 1.07, "direct_absorption_at_589_nm_per_μm": 17, "efficiency_of_an_ideal_solar_cell_0.5_μm_thick_by_direct_absorption_percent": 25.3}, "ground_state": {"method": "r²SCAN", "program": "dft", "energy_above_hull_meV_per_atom": 93, "magnetic_order": "ferromagnetic", "kind_of_order_is_decided_in_this_method": false}, "notes_on_the_results": {"notes": ["Every transition is moved up by 0.76 eV, which makes the least direct gap 1.05 eV, as in HSE06. The band gap in HSE06 is 0.94 eV, and without phonons nothing is absorbed between the two.", "The transition across r²SCAN's least direct gap, at a point near k = (0.33, 0, −0.11), is weak: its Kane energy 2|p|²/m is 0.02 eV, as a mean over polarisations. No transition at that point up to 3.0 eV higher has a mean Kane energy of 1 eV. But absorption is strong just above that gap, so the transition across the least direct gap doesn't describe the edge.", "The polarisations' onsets lie close together: their spread, from where one reaches 1 per μm to where all do, is 0.01 eV.", "Up to 8 eV, the mean ε₂, smoothed, has peaks of 8.4 at 1.2 eV and 1.5 at 6.7 eV.", "Light of 589 nm lies above the direct gap, so the index there is the real part of a complex one, which we haven't tested and which can change fast with the wavelength. The mean index rises by 0.2368 from 656 to 486 nm, for an Abbe number of -1.6, which doesn't count, since the crystal absorbs at or near those wavelengths.", "Sunlight (AM1.5G) offers 51.4 mA/cm² above the band gap of 0.94 eV, of which a film 500 nm thick on a mirror, with no reflection at its front, absorbs 42.3 by direct transitions. With only the radiative loss of a perfect absorber with that gap, a film's efficiency would be 25.3%. That is as uncertain as the absorption near the edge.", "The shift exceeds the gap that it corrects, so the strength of the absorption near the edge is uncertain. Where that absorption is strong, the index is uncertain too, even at long wavelengths. In a magnet one shift for all transitions is crude, and those within an ion's own shell, which colour many such crystals, are missing. Local fields, which are strong in a molecule or a molecular ion, would lower the index most along its bonds, and can halve the birefringence.", "The remaining notes are on the crystal's structure and ground state.", "The crystal's relaxation moved far from the starting structure.", "The magnetic order is undecided, since the lowest states are too close to rank with confidence.", "The gap depends on the order: in r²SCAN and on the same k-points, another state, with opposed spins and no net moment, has a gap that is 0.20 eV wider."]}, "run_times": {"this_property": ["HSE06 single point with band energies (44 atoms, 12 k-points, bands at 6 k-points, spin-polarised): 83 s on 32 vCPUs (AMD EPYC).", "r²SCAN single point with independent-particle optics, 2 runs (44 atoms, 90 k-points, spin-polarised): 2.2 min (1 k-point for the optics, 51 empty bands) and 43 min (132 empty bands) on 16 vCPUs (AMD EPYC).", "Together these used 13 vCPU-hours."]}}